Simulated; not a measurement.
{"formula": "Cs4Mn2PdF12", "space_group": "I4_1/amd", "property": "dielectric response", "method": {"name": "r²SCAN+U (U = 1.7 eV on Mn) finite displacements for the vibrations and the Born charges, by forces and Berry phases, and HSE06 perturbation theory for the electronic permittivity, at 0 K, in its magnetic order", "program": "dft", "known_error": "In our tests of this method on magnetic insulators in which HSE06 gave a value, most of them with a U, the electronic permittivity was typically 5% from the measured one (12 crystals, whose mean errors reached 10%), and the static one typically 7% (15, many measured at room temperature, whose mean errors reached 21%)."}, "notes": ["Perturbation theory here doesn't take r²SCAN with spin, so the electronic permittivity is HSE06's, on the same structure.", "The indices and the reflectance, at normal incidence, hold well below the gap and above the vibrations, and the polarisability is by Clausius and Mossotti's relation. A single permittivity is a mean over directions, and the single index and the reflectance follow from the mean electronic permittivity. The principal indices are listed lowest first, and the birefringence is their spread.", "Tensors have x along a and y in the plane of a and b, and a Born tensor is that of the atom at its site's listed position, with a row for each direction of the field. An element's sites are numbered in the structure's order.", "The listed frequencies are harmonic, at Γ and transverse, with each degenerate set given once. Stability away from Γ wasn't calculated.", "The remaining notes are on the crystal's structure and ground state.", "In our tests on five chlorides and bromides, the gap in r²SCAN with a U was up to 1.5 eV too narrow. We have tested no fluoride, whose gap may be several eV too narrow.", "r²SCAN+U can choose the wrong magnetic order, or give one to a crystal that really has none."], "values": {"static_permittivity": 6.43, "electronic_permittivity": 2.4, "ionic_permittivity": 4.03, "refractive_index": 1.55, "principal_refractive_indices": [1.53, 1.557, 1.557], "birefringence": 0.027, "reflectance_below_the_gap": 0.046, "electronic_polarisability_Å3_per_formula_unit": 26.7, "static_permittivity_tensor": [[6.8, 0, 0], [0, 6.8, 0], [0, 0, 5.69]], "electronic_permittivity_tensor": [[2.42, 0, 0], [0, 2.42, 0], [0, 0, 2.34]], "born_charges_e": [{"site": "Cs", "mean": 1.36, "tensor": [[1.34, 0, 0], [0, 1.34, -0.17], [0, -0.13, 1.38]]}, {"site": "Mn", "mean": 2.96, "tensor": [[2.82, 0, 0], [0, 2.92, 0], [0, 0, 3.14]]}, {"site": "Pd", "mean": 1.87, "tensor": [[2.5, 0, 0], [0, 2.5, 0], [0, 0, 0.62]]}, {"site": "F1", "mean": -1.09, "tensor": [[-0.71, 0, 0], [0, -0.93, 0], [0, 0, -1.63]]}, {"site": "F2", "mean": -1.16, "tensor": [[-0.84, 0, 0], [0, -1.07, 0], [0, 0, -1.59]]}, {"site": "F3", "mean": -1.15, "tensor": [[-0.58, 0, 0], [0, -2.15, 0.03], [0, 0.05, -0.7]]}, {"site": "F4", "mean": -1.03, "tensor": [[-0.92, 0, 0], [0, -1.37, -0.02], [0, -0.13, -0.8]]}], "infrared_active_frequencies_cm-1": [45, 54, 75, 81, 91, 99, 103, 109, 111, 126, 161, 185, 213, 226, 240, 277, 284, 296, 395, 448, 460, 544, 586, 627], "permittivity_that_each_adds": [0.05, 0.11, 0.43, 1.25, 0.34, 0.04, 0.08, 0.11, 0.17, 0.06, 0.0, 0.03, 0.07, 0.12, 0.74, 0.05, 0.02, 0.01, 0.0, 0.0, 0.15, 0.0, 0.12, 0.08], "other_optical_frequencies_cm-1": [46, 47, 52, 53, 58, 59, 62, 64, 65, 65, 68, 75, 77, 79, 79, 82, 92, 97, 100, 102, 102, 102, 110, 129, 130, 134, 161, 161, 163, 182, 185, 186, 216, 219, 226, 229, 240, 277, 278, 281, 290, 300, 395, 428, 443, 448, 460, 461, 465, 544, 546, 547, 589, 589, 608, 627], "highest_polar_longitudinal_frequency_cm-1": 647}, "structure": {"origin_choice": 2, "cell": {"a": 8.566, "c": 19.198}, "sites": [["Cs", "16f", 0.2581, 0, 0], ["Mn", "8e", 0, 0.25, 0.1231], ["Pd", "4a", 0, 0.75, 0.125], ["F", "8e", 0, 0.25, 0.0269], ["F", "8e", 0, 0.25, 0.2193], ["F", "16h", 0, 0.016, 0.8756], ["F", "16h", 0, 0.0368, 0.6269]], "relaxed_in": "r²SCAN+U (U = 1.7 eV on Mn)", "starting_structure": "a measured one from the Crystallography Open Database"}, "ground_state": {"method": "r²SCAN+U", "program": "dft", "energy_above_hull_meV_per_atom": 25, "magnetic_order": "antiferromagnetic"}, "notes_on_the_results": {"notes": ["Of the 4.03 that the ions add to the mean permittivity, 1.25 comes from the vibration at 81 cm⁻¹ (kinetic energy 34% Cs, 30% Pd and 29% F), 0.74 from that at 240 cm⁻¹ (63% F and 28% Mn) and 0.43 from that at 75 cm⁻¹ (62% Cs, 22% Pd and 13% F). The lowest vibration that adds 0.1 or more is at 54 cm⁻¹ (89% Cs), and adds 0.11. The polar vibrations' mean frequency, weighted by what each adds and taken over inverse squares, is 99 cm⁻¹. That leaves out those under 54 cm⁻¹, which together add only 0.05.", "The lowest optical vibration's kinetic energy is 89% Cs, and the highest one's 56% F and 44% Mn.", "The structure's symmetry forbids piezoelectricity.", "For comparison, the crystal was relaxed again and calculated wholly in PBEsol, with a U of 3.9 eV on Mn. Its volume there is 0.8% smaller. Its gap on the k-mesh is then 1.49 eV. That gives a mean electronic permittivity of 2.77 and a static one of 7.75, with the lowest vibration at 40 cm⁻¹. That relaxation, and any run in PBEsol with phonons or Berry phases, count in this record's times, but not in its values."]}, "run_times": {"this_property": ["r²SCAN+U finite-difference Γ-point phonons with their ground state (38 atoms, 32 k-points, spin-polarised): 43 min on 16 vCPUs (Intel Xeon).", "r²SCAN+U single point with Berry-phase polarisation, 23 runs (38 atoms, 4×4×4 k-mesh, spin-polarised): 35 s to 6.4 min each on 16 vCPUs, summing to 60 min.", "HSE06 single point (38 atoms, 9 k-points, spin-polarised): 5.2 min on 16 vCPUs (AMD EPYC).", "HSE06 DFPT permittivity and Born charges with their ground state (38 atoms, 9 k-points, further k-points of its own for the field's response, spin-polarised): 14 min on 32 vCPUs (AMD EPYC).", "PBEsol+U single point, 2 runs (38 atoms, 16 k-points, spin-polarised): 32 to 35 s each on 4 vCPUs (AMD EPYC).", "PBEsol+U single point (38 atoms, 75 k-points, spin-polarised): 34 s on 16 vCPUs (AMD EPYC).", "PBEsol+U search for the lowest filling of the orbitals (38 atoms, 9 k-points, spin-polarised, light settings): 49 s on 4 vCPUs (AMD EPYC).", "PBEsol+U relaxation (38 atoms, 16 k-points, spin-polarised, 5 steps): 26 s on 16 vCPUs (AMD EPYC).", "PBEsol+U single point with band energies, 3 runs (38 atoms, 75 k-points, spin-polarised): from 43 s (bands at 14 k-points) to 62 s (bands at 31 k-points) on 16 vCPUs (AMD EPYC), summing to 2.7 min.", "PBEsol+U DFPT Γ-point phonons, permittivity and Born charges with their ground state (38 atoms, 32 k-points, further k-points of its own for the field's response, spin-polarised): 20 min on 16 vCPUs (AMD EPYC).", "Together these used 43 vCPU-hours."]}}